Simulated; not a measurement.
{"formula": "CaZr(SO4)3", "space_group": "R3c", "property": "large polarons", "method": {"name": "r²SCAN, by Fröhlich's model and Feynman's solution of it, from the band masses, the Born charges and the vibrations at Γ", "program": "dft", "known_error": "In our tests on six simple semiconductors and halides, the electrons' coupling lay within 20% of the value that follows from measurements in five (listed by Devreese, arXiv:cond-mat/0004497) and was half of it in CuCl (whose measured phonon we took from memory), and holes, edges of d or f bands and compounds of Pb, Bi or Po weren't tested."}, "notes": ["Masses are in electron masses, at the polar phonons' energy from each band edge, and α is the Fröhlich coupling. The model leaves out short-range forces, which can trap a carrier whatever its α.", "Here k is in the reciprocal vectors of the cell that is given.", "The remaining notes are on the crystal's structure and ground state.", "The gap in r²SCAN is typically 20 to 30% too narrow, by our tests."], "caution": "Some of these results are doubtful; see the notes after them.", "structure": {"cell": {"a": 8.993, "c": 23.618}, "sites": [["Ca", "6a", 0, 0, -0.0044], ["Zr", "6a", 0, 0, 0.2075], ["S", "18b", 0.0682, 0.3731, 0.2728], ["O", "18b", 0.0283, 0.2073, 0.5582], ["O", "18b", 0.0747, 0.2132, 0.2585], ["O", "18b", 0.0958, 0.4373, 0.6237], ["O", "18b", 0.1906, 0.4527, 0.3218]], "relaxed_in": "r²SCAN", "starting_structure": "a calculated one from the Materials Project"}, "values": {"electron_frohlich_coupling": null, "electron_polaron_binding_meV": null, "electron_polaron_mass_m_e": null, "hole_frohlich_coupling": 12.8, "hole_polaron_binding_meV": null, "hole_polaron_mass_m_e": null, "mean_longitudinal_polar_phonon_meV": 72}, "ground_state": {"method": "r²SCAN", "program": "dft", "energy_above_hull_meV_per_atom": 2, "magnetic_order": "none"}, "notes_on_the_results": {"notes": ["ε∞ is 2.48 and ε₀ is 7.24, and 1/ε∞ − 1/ε₀, as a mean over directions, is 0.266. The longitudinal polar modes that screen most lie between 48 and 164 meV. One mean stands for them only roughly.", "Electrons, at the zone-boundary point k = (0, 0.5, 1): the conductivity mass is 3.7, and α uses ⟨√m⟩² = 4.7. Summed over the polar modes, α is 8.30, and with a mean phonon of 72 meV the length √(ħ/2mω) is 3.4 Å. The polaron is bound by 734 meV, and its mass is 540. With the band's anisotropy, the coupling is taken to add to the polaron's mass as α = 10.55 would in a round band. By direction and band, the masses run from about 2.2 to 22 or more, so one mass stands for them only roughly. The polaron's binding and mass are unsure, since so strongly coupled a carrier may well trap itself and hop, which a large polaron's model doesn't describe. None of these numbers for the electrons counts as a value, since in r²SCAN another valley at Γ, or a flat stretch of the band, lies within 0.05 eV of their edge, and the model leaves that out.", "Holes, at Γ: the conductivity mass is 9.0, and α uses ⟨√m⟩² = 11, over 2 bands. Summed over the polar modes, α is 12.77, and with a mean phonon of 72 meV the length √(ħ/2mω) is 2.2 Å. The polaron is bound by 1450 meV, and its mass is 10000. With the band's anisotropy, the coupling is taken to add to the polaron's mass as α = 16.25 would in a round band. The bands' mixing, which is left out, would make the polaron heavier. By direction and band, the masses run from about 3.3 to 20 or more, so one mass stands for them only roughly. The polaron's binding and mass count as no value, since so strongly coupled a carrier may well trap itself and hop, which a large polaron's model doesn't describe."]}, "run_times": {"this_property": ["r²SCAN DFPT Γ-point phonons, permittivity and Born charges with their ground state (34 atoms, 16 k-points, further k-points of its own for the field's response): 83 s on 16 vCPUs (AMD EPYC).", "r²SCAN single point with band energies, 2 runs (34 atoms, 16 k-points): 56 s (bands at 56 k-points) and 67 s (bands at 98 k-points) on 16 vCPUs (Intel Xeon).", "r²SCAN single point with band energies, 2 runs (34 atoms, 16 k-points, bands at 3 k-points): 15 s each on 4 vCPUs (AMD EPYC).", "Together these used 57 vCPU-minutes."]}}